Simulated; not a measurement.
{"formula": "Na2CuP", "space_group": "Cmcm", "property": "relaxed structure and formation energy", "method": {"name": "r²SCAN", "program": "dft", "known_error": "On compounds other than oxides and halides in our tests, it missed measured formation enthalpies by 0.06 eV per atom and volumes by 1.6% on average. Its competing phases and elements may have used one too. Put on one zero, their energies agreed within 0.13 meV per atom in nine of ten, but about one magnetic run in fifty ended in another state."}, "notes": ["A learned potential took the relaxation's first steps, and DFT finished it. No distortion of lower symmetry was looked for, except any that an order of spins or orbitals brings, so the crystal may be unstable against one.", "The hull is built from a list of measured and predicted phases of these elements, in the same method. Most of those were relaxed by a learned potential and then loosely by DFT, which in a few left the potential's cell as it was.", "In our tests the cohesive energies of 22 transition metals missed by 0.4 eV per atom on average, and a compound carries its elements' errors in proportion.", "The formation energy is relative to bcc Na, fcc Cu and black P (measured enthalpies usually start from red P or else from white P, which lies higher)."], "values": {"formation_energy_eV_per_atom": -0.469, "energy_above_hull_meV_per_atom": 0, "cohesive_energy_eV_per_atom": 2.83, "band_gap_eV": 0.82, "gap_is_direct": false, "least_direct_gap_eV": 1.01, "density_g_per_cm3": 3.01, "volume_Å3_per_atom": 19.39, "magnetic_order": "none", "dimensions_of_bonding": 3, "is_polar": false, "nearest_neighbours_Å": {"Cu–P": 2.22, "Na–P": 2.94}, "neighbours": {"Na": "4 P (1 at 2.94, 1 at 3.04 and 2 at 3.07 Å) and 1 Na at 2.98 Å [NaP₄, with angles of 87, 114, 115 and 135°]", "Cu": "2 P at 2.22 Å (180° apart) and 2 Cu at 2.59 Å", "P": "2 Cu at 2.22 Å (71° apart) and 8 Na (2 at 2.94, 2 at 3.04 and 4 at 3.07 Å)"}, "shortest_distances_of_other_pairs_Å": {"Na–Cu": 3.17}, "lowest_mixture_of_other_formulas": [{"formula": "Na5CuP2", "space_group": "P6_3/mmc", "share_of_atoms": 0.5, "formation_energy_eV_per_atom": -0.456, "structure_is_from": "Alexandria"}, {"formula": "Na3Cu3P2", "space_group": "R-3m", "share_of_atoms": 0.5, "formation_energy_eV_per_atom": -0.407, "structure_is_by_analogy": true}], "energy_above_that_mixture_meV_per_atom": -37}, "measured": ["Measured at an unlisted temperature: a = 8.670 Å, b = 6.980 Å and c = 5.300 Å (Zeitschrift für Naturforschung B 32, 745, 1977; COD 7221368). The relaxed volume is 3.3% smaller. In the measured cell, the relaxed fractional coordinates put every atom within 0.02 Å of its measured place.", "Measured: volume 20.05 Å³/atom (diffraction)."], "structure": {"cell": {"a": 8.632, "b": 6.928, "c": 5.186}, "sites": [["Na", "8g", 0.1728, 0.3573, 0.25], ["Cu", "4a", 0, 0, 0], ["P", "4c", 0, 0.7398, 0.25]], "relaxed_in": "r²SCAN", "before_relaxation": {"source": "a measured one from the Crystallography Open Database", "space_group": "Cmcm", "cell": {"a": 8.67, "b": 6.98, "c": 5.3}, "sites": [["Na", "8g", 0.1727, 0.3588, 0.25], ["Cu", "4a", 0, 0, 0], ["P", "4c", 0, 0.7405, 0.25]]}}, "notes_on_the_results": {"notes": ["Through its 4 P, Na shares a face with 1 Na, edges with 6 Na, and corners with 13 Na (Na–P–Na 77 to 155°). That count leaves out Cu.", "Learned potentials relaxed some other structures of this formula and put them higher, and DFT didn't calculate them. The nearest is in space group P6_3/mmc, and is estimated to lie about 125 meV per atom higher.", "The relaxed crystal is itself among the listed phases, one from the Materials Project, and the Materials Project or the COD lists a sample in its space group.", "No moments survive from a start with parallel spins.", "The band gap is indirect, from the zone-boundary point k = (1, 0, 0) to Γ. The least direct gap lies at the zone-boundary point k = (1, 0, 0). Here k is in the reciprocal axes of the conventional cell.", "At its size, the gap in r²SCAN is typically 20 to 40% too narrow, by our tests, and can be under half the real one."]}, "run_times": {"relaxation_and_ground_state": ["r²SCAN single point, 3 runs (8 atoms): from 6 s (72 k-points, spin-polarised) to 10 s (240 k-points) on 4 vCPUs (AMD EPYC), summing to 25 s.", "r²SCAN relaxation (8 atoms, 144 k-points, 5 steps): 7 s on 4 vCPUs (AMD EPYC).", "r²SCAN single point with band energies, 2 runs (8 atoms, 144 k-points): 7 s (bands at 8 k-points) and 13 s (bands at 154 k-points) on 4 vCPUs (AMD EPYC).", "Together these used 3.5 vCPU-minutes."]}}